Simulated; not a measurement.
{"formula": "YTiGe", "space_group": "P4/nmm", "property": "plasma frequency and Fermi velocity", "method": {"name": "r²SCAN", "program": "The DFT code and BoltzTraP2 26.3.1", "known_error": "In our tests on 28 metals, its plasma frequencies missed the measured ones by 13% in the median and were mostly too high, most of all in the magnets Fe and FeSn, at 1.7 and 2.6 times the measured."}, "notes": ["BoltzTraP2 interpolated the bands from 400 irreducible k-points. The sums over the Fermi surface are at 300 K, without spin–orbit coupling. The plasma frequency is Drude's, unscreened. All electrons are taken to have one mean free path λ, which isn't calculated. Correlations that make electrons heavier are left out.", "These are the figures of the magnetic order that is given, and can change much with that order.", "The remaining notes are on the crystal's structure and ground state.", "r²SCAN can give a metal moments that are too large, or that the real one lacks, and can choose the wrong order."], "values": {"plasma_frequency_eV": 2.81, "rms_fermi_velocity_1e5_m_per_s": 4.18, "resistivity_times_mean_free_path_1e-16_ohm_m2": 26.9, "lowest_plasma_frequency_eV": 1.73, "highest_plasma_frequency_eV": 3.22, "resistivity_times_mean_free_path_along_best_axis_1e-16_ohm_m2": 20.8, "resistivity_times_mean_free_path_along_worst_axis_1e-16_ohm_m2": 64.2, "spin_polarisation_of_current_percent": -15}, "structure": {"origin_choice": 2, "cell": {"a": 4.044, "c": 7.738}, "sites": [["Y", "2c", 0.25, 0.25, 0.3481], ["Ti", "2a", 0.75, 0.25, 0], ["Ge", "2c", 0.25, 0.25, 0.7593]], "relaxed_in": "r²SCAN", "starting_structure": "a measured one from the Crystallography Open Database"}, "ground_state": {"method": "r²SCAN", "program": "dft", "energy_above_hull_meV_per_atom": 0, "magnetic_order": "ferromagnetic"}, "notes_on_the_results": {"notes": ["The plasma frequency is 3.22 eV in the ab plane and 1.73 along c, with a root mean square of 2.81.", "The resistivity times λ is 20.8 × 10⁻¹⁶ Ω m² in the ab plane and 64.2 along c, with a harmonic mean of 26.9.", "The mean plasma frequency is 1.83 eV for the majority spin and 2.13 eV for the minority spin, which add in squares. In these sums the two spins have 0.12 and 0.24 states per eV and atom, with root-mean-square velocities of 4.71 and 3.88 × 10⁵ m/s. With one relaxation time, the current's spin polarisation is 15%, in favour of the minority spin."]}, "run_times": {"this_property": ["r²SCAN single point with band energies, 5 runs (6 atoms, 784 k-points, spin-polarised): from 10 s (bands at 72 k-points) to 41 s (bands at 400 k-points) on 16 vCPUs, summing to 88 s.", "BoltzTraP2, band interpolation and Boltzmann transport, 3 runs (6 atoms, 10 bands): from 4 s (72 irreducible k-points) to 5 s (400 irreducible k-points) on 4 vCPUs (AMD EPYC), summing to 13 s.", "Together these used 24 vCPU-minutes."]}}